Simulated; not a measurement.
{"material": "amorphous Y₉₀Hf₁₀ oxide", "nominal_atomic_percent": {"Hf": 3.92, "O": 60.78, "Y": 35.29}, "how_its_cells_were_made": "The learned potential PET-MAD-S 1.6 cooled 6 melts of about 102 atoms (starting temperature 3700 to 3900 K) at 83 to 740 K/ps, with its pressure corrected to DFT's, to 45% of their starting temperature, and then to 300 K in a few ps. VASP, in r²SCAN+rVV10 without spin, then relaxed each glass's atoms and volume at 0 K. Springs kept the hot anions from pairing. So fast a quench leaves more disorder than a real glass has, and the composition may really crystallise or unmix.", "cells": 6, "density": {"method": "The volume that VASP's r²SCAN+rVV10 gave after the learned potential's quench.", "known_error": "It was 4% from the measured density (root mean square) in 45 oxide glasses and dense films.", "g_per_cm3": 5.53}, "thermal_conductivity": {"method": "Calculated by the harmonic theory of Allen and Feldman, in r²SCAN+rVV10 without spin, by our plane-wave PAW DFT code. That relaxed each cell's atoms again at its volume, to 0.003 eV/Å, and found its force constants by perturbation theory, at 500 eV and Γ. They were interpolated to 4×4×4 wavevectors, with the long-ranged forces of the Born charges. A mode's diffusivity sums its couplings to the others by the heat flux, and we gave that sum's delta function a Gaussian's standard deviation of 0.97 to 1 meV, which is four spacings of the lower half of the modes. The modes have Bose–Einstein statistics, and the structure is frozen at every temperature. Anharmonicity, the long free paths of sound waves, any electrons' heat and a film's interfaces are left out.", "known_error": "It usually reads low, and it failed its check on films. For about 55 bulk oxide glasses at room temperature, it gave a median 0.8 of the measured value, and 0.65 to 1.1 for eight in ten. About a quarter of those were measured as diffusivities, which we multiplied by our own heat capacities. For 19 oxide and nitride films the median was 0.8 too, but that range was 0.5 to 1.6, and it predicted the changes between one laboratory's films no better than assuming none. In–Zn and In–Ga–Zn oxides read 0.45 to 0.75, and no oxide of Hf or Zr could be checked. Other temperatures are nearly unchecked, and the cold values can be much lower still, as Si₃N₄'s was at 100 K.", "numerical_tests": "In tests on three to fourteen oxide cells each, other k-points, a higher cutoff or HSE06 moved the value at 300 K by under 2%. Twice the atoms moved Al₂O₃'s by 2%, and SiO₂'s by −1 ± 8%. VASP's force constants, with our own sum, agreed within 3% in two cells.", "cautions": ["Some of these results are doubtful; see the notes after them."], "at_300_k_w_per_m_k": 0.909, "its_standard_error_over_the_cells": 0.007, "by_cell_at_300_k_w_per_m_k": {"1": 0.925, "2": 0.9, "3": 0.93, "4": 0.921, "5": 0.895, "6": 0.886}, "thermal_diffusivity_at_300_k_mm2_per_s": 0.394, "by_temperature_w_per_m_k": {"100 K": 0.496, "150 K": 0.672, "200 K": 0.786, "250 K": 0.86, "300 K": 0.909, "400 K": 0.967, "500 K": 0.997, "600 K": 1.01}, "notes_on_the_results": {"cautions": ["In cells 2 and 4, the Bragg reflections are near or over our limit for a glass, so there may be some crystalline order."]}}, "minimum_thermal_conductivity": {"method": "Cahill and Pohl's formula, for comparison, with the speeds of sound from Voigt's averages of VASP's r²SCAN+rVV10 elastic constants. For those a learned potential proposed how the ions follow a strain.", "known_error": "For about 75 oxides and nitrides, the value at 300 K was a median 1.0 times the measured one, and 0.7 to 1.6 for eight in ten. Such cells' Young's moduli average about a fifth under the measured ones, so the speeds are probably a tenth low.", "longitudinal_and_transverse_speeds_km_per_s": [5.51, 2.85], "at_300_k_w_per_m_k": 0.93, "at_high_temperature_w_per_m_k": 1.1}, "thermodynamics": {"method": "Our harmonic sums over the same r²SCAN+rVV10 modes of our DFT code, at constant volume.", "known_error": "They weren't checked against measurements. They leave out anharmonicity, expansion, the glass transition and the configurational entropy.", "heat_capacity_j_per_g_k": {"100 K": 0.179, "150 K": 0.272, "200 K": 0.339, "250 K": 0.386, "300 K": 0.418, "400 K": 0.456, "500 K": 0.476, "600 K": 0.488}, "vibrational_entropy_at_300_k_j_per_k_and_mole_of_atoms": 21.5, "zero_point_energy_mev_per_atom": 59.2}, "vibrations": {"method": "Our sums over the same harmonic r²SCAN+rVV10 modes and Allen–Feldman diffusivities of our DFT code, with the cells pooled. A participation ratio is 1 where all atoms share a mode's energy equally.", "known_error": "They weren't checked against measurements. In four cells of various glasses, VASP's wavenumbers agreed within about 5 cm⁻¹ (root mean square). So small a cell describes the lowest band poorly, and overstates a localised mode's participation ratio.", "columns": ["per cent of the modes", "their mean diffusivity in mm²/s", "per cent of the conductivity at 300 K", "their mean participation ratio at Γ", "per cent of the infrared intensity at Γ, by the Born charges of every cell"], "by_wavenumber_per_cm": {"0 to 50": [1.6, 1.122, 5.5, 0.21, 0.2], "50 to 100": [7.0, 0.633, 13.7, 0.29, 1.1], "100 to 150": [11.0, 0.527, 17.8, 0.3, 2.1], "150 to 200": [10.4, 0.501, 15.5, 0.35, 4.2], "200 to 250": [9.6, 0.418, 11.6, 0.39, 7.9], "250 to 300": [9.6, 0.302, 7.9, 0.42, 17.2], "300 to 350": [9.1, 0.282, 6.6, 0.38, 22.2], "350 to 400": [9.1, 0.284, 6.3, 0.34, 19.3], "400 to 450": [9.2, 0.262, 5.4, 0.33, 11.9], "450 to 500": [7.1, 0.241, 3.6, 0.3, 6.5], "500 to 550": [4.7, 0.237, 2.1, 0.3, 2.9], "550 to 600": [5.2, 0.238, 2.1, 0.29, 2.0], "600 to 650": [3.8, 0.234, 1.4, 0.21, 1.3], "650 to 700": [1.7, 0.119, 0.3, 0.08, 0.8], "700 to 750": [0.8, 0.037, 0.0, 0.05, 0.4]}}, "dielectric_response": {"method": "Perturbation theory in r²SCAN+rVV10 by our DFT code, on a shifted 2×2×2 mesh, with the ions' part from the harmonic modes at Γ. One soft mode can dominate that part in a cell, so these are medians over every cell.", "known_error": "These weren't themselves checked against measurements. In 356 oxide cells both constants were a median 2% above those of a method in VASP, whose static constant erred by about 25% against measured oxides. That one was 1.6 to 1.8 times too high for five of nine films with much La or Zr, and only 0.4 to 0.6 of the four highest measured constants, those of Nb₂O₅, SrTa₂O₆, LaLuO₃ and a bismuth borate.", "electronic_dielectric_constant": 3.92, "static_dielectric_constant": 19.3, "mean_born_charges_e": {"Hf": 4.76, "O": -2.45, "Y": 3.69}}, "notes_on_the_results": {"remarks": ["2 of the 6 melts showed Bragg peaks at first, and ended amorphous only when cooled again, faster."]}, "run_times": ["r²SCAN+rVV10 relaxation, perturbation theory with a field and Allen–Feldman sums in our DFT code, 6 runs (102 atoms): 637 to 734 s each on 16 vCPUs (AMD EPYC)."]}